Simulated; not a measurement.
{"formula": "TiO2", "space_group": "P4_2/mnm", "property": "Raman spectrum", "method": {"name": "harmonic modes at Γ, from force constants, Born charges and Raman tensors by perturbation theory in r²SCAN, with Placzek's formula for a powder's areas at 532 nm and 300 K, off resonance", "program": "The DFT code, with our own scripts for the modes, their symmetries and their areas", "known_error": "In our tests on 40 insulators, half of 110 measured Raman lines were met within 1.4%, and nine in ten within 7%; the line of largest area was the one that is measured strongest in 8 of 10 crystals (whose spectra we took from memory), and no efficiency was set against a measured one."}, "notes": ["Strongest means of largest area. Widths aren't calculated, and a narrow line may stand taller.", "Wavevectors q are in the reciprocal axes of the conventional cell.", "The remaining notes are on the crystal's structure and ground state.", "A real form can lie above another if it is made at high pressure or temperature. DFT can also misrank two forms, as r²SCAN puts rutile above anatase, and hcp Co above bcc.", "The gap in r²SCAN is typically 20 to 30% too narrow, by our tests."], "caution": "Some of these results are doubtful; see the notes after them.", "structure": {"cell": {"a": 4.597, "c": 2.953}, "sites": [["Ti", "2a", 0, 0, 0], ["O", "4f", 0.3046, 0.3046, 0]], "relaxed_in": "r²SCAN", "starting_structure": "a measured one from the Crystallography Open Database"}, "values": {"lines_allowed_by_symmetry": 4, "strongest_line_cm-1": 600, "strongest_line_percent_of_area": 61, "strongest_line_efficiency_1e-9_per_cm_per_sr": 1900, "total_efficiency_1e-9_per_cm_per_sr": 3100, "lines": [{"frequency_cm-1": 147, "symmetry": "B1g", "area_percent_of_strongest": "<1", "kinetic_energy_and_motion": "O 100%"}, {"frequency_cm-1": 456, "symmetry": "Eg", "area_percent_of_strongest": 65, "kinetic_energy_and_motion": "O 100%"}, {"frequency_cm-1": 600, "symmetry": "A1g", "area_percent_of_strongest": 100, "kinetic_energy_and_motion": "O 100%; stretches Ti–O"}, {"frequency_cm-1": 811, "symmetry": "B2g", "area_percent_of_strongest": "<1", "kinetic_energy_and_motion": "O 100%; stretches Ti–O"}], "optical_modes_by_where_symmetry_allows_them": {"Raman": "A1g + B1g + B2g + Eg", "infrared": "A2u + 3Eu", "neither Raman nor infrared": "A2g + 2B1u"}, "mean_electronic_permittivity": 7.0}, "measured": ["The measured highest Raman-active phonon that isn't an LO mode is 826 cm⁻¹, at room temperature, by Raman scattering, on a single crystal (Porto et al., Physical Review, 1967).", "A measured frequency includes anharmonicity, which a harmonic one leaves out, and a mode that the measurement doesn't see can lie higher.", "Measured: electronic permittivity 6.34 (average over crystal directions).", "Measured: electronic permittivity 7 (rutile).", "Measured: electronic permittivity 7.37 (rutile, weighted mean over directions)."], "ground_state": {"method": "r²SCAN", "program": "dft", "energy_above_hull_meV_per_atom": 14, "magnetic_order": "none"}, "notes_on_the_results": {"notes": ["This crystal's measured lines, matched by symmetry and order, are as quoted by Amano et al. (arXiv:2210.15873; at 300 K).", "With a least direct gap of only 2.22 eV in r²SCAN, the Raman strengths are rough, and in our test a gap of 1.2 eV gave ZnO the wrong strongest line. They grow fast as a gap narrows, so any error in the gap shows in them, and a laser of 2.33 eV that is near the real gap, or above it, gives other strengths, by resonance.", "The polar mode at 82 cm⁻¹ is so soft that a small error in the forces would move it far.", "Its harmonic spectrum, by frozen waves, has a mode of 22i cm⁻¹ at q = (1/2, 1/2, 1/4), so the crystal may distort at 0 K, and all of this is for the undistorted structure.", "The remaining notes are on the crystal's structure and ground state.", "The crystal lies 14 meV per atom above another structure of this formula, a measured one (COD 7206075) in space group I4_1/amd."]}, "run_times": {"this_property": ["r²SCAN DFPT Γ-point phonons, permittivity and Born charges with their ground state (6 atoms, 216 k-points, 288-point k-mesh for the field's response in a reduced basis): 2.3 min on 4 vCPUs (Intel Xeon).", "r²SCAN DFPT Raman tensors and χ⁽²⁾ with their ground state (6 atoms, 200 k-points, 768-point k-mesh for the field's response in a reduced basis): 2.1 min on 16 vCPUs (AMD EPYC).", "Together these used 43 vCPU-minutes."]}}